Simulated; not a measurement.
{"formula": "BaO", "space_group": "Fm-3m", "property": "the gap and the moments in HISS, a hybrid with two range separations", "method": {"name": "a middle-range hybrid, starting from the crystal as relaxed in r²SCAN", "program": "dft", "run_in": "HISS", "in_general": "HISS has exact exchange only at middle range (Lucero et al., 2012). Spin–orbit coupling and zero-point motion are left out. Allowing for those, in our tests it usually beat HSE06 in main-group semiconductors above 1.5 eV (tetrahedral ones mostly within 0.3), copper and silver halides, and wide-gap ionic crystals, though there it stays too narrow. Narrower gaps were too wide, and transition-metal oxides' by up to 3 eV. The DFT code gives the levels and the moments, and our own scripts find the band edges among them.", "caveats": ["The authors of HISS fitted its three parameters partly to the band gaps of a small set of solids, and this crystal may have been among them."]}, "notes": ["The DFT code calculated the crystal as relaxed in r²SCAN, with no atom moved, in HISS, which has exact exchange only at middle range, on PBE: at most 36%, where two electrons are 0.8 Å apart, and none where they meet or are far apart."], "structure": {"cell": {"a": 5.544}, "sites": [["Ba", "4a", 0, 0, 0], ["O", "4b", 0.5, 0.5, 0.5]], "relaxed_in": "r²SCAN", "starting_structure": "a measured one from the Crystallography Open Database"}, "values": {"band_gap_by_HISS_in_eV": 3.89, "excess_of_the_least_direct_gap_over_the_band_gap_by_HISS_in_eV": 0}, "notes_on_the_results": {"notes": ["Band gap (HISS): 3.89 eV, direct, at X. r²SCAN's own gap is 2.38 eV, and direct."]}, "run_times": {"this_calculation": ["HISS single point with band energies (2 atoms, 6×6×6 k-mesh, bands at 1 k-point): 4 s on 16 vCPUs (AMD EPYC)."]}}